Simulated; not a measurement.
{"formula": "CaPb2I6", "space_group": "R-3m", "property": "refractive index and optical absorption", "method": {"name": "r²SCAN with spin–orbit coupling, by independent particles, with the shift that would give HSE06's gap without the coupling, and without excitons, local fields or phonons", "program": "dft", "known_error": "In our tests it missed 15 measured gaps of compounds of Tl, Pb or Bi by 0.4 eV on average, mostly too low, and eight refractive indices were 4% too high."}, "notes": ["Each transition is smeared by 0.1 eV, which limits how well an onset is placed.", "Local fields would lower the index and the absorption most for light polarised perpendicular to its layers. In our tests on four layered semiconductors, that index less the one within the layers was 0.2 to 0.6 too high, so a large birefringence may be half the real one, and a small one many times too small or of the wrong sign.", "If this is a halide perovskite, its gap with the coupling is far too narrow: in our tests by 0.5 eV with germanium, and in static cubic cells by 1.1 to 2.1 with tin and 1.5 with lead.", "The remaining notes are on the crystal's structure and ground state.", "Without spin–orbit coupling, the gap in r²SCAN+rVV10 of a halide of Tl or Pb is typically about 10% too narrow.", "With spin–orbit coupling a gap in r²SCAN+rVV10 is usually too narrow, so it needn't be nearer the real one than the gap without."], "structure": {"cell": {"a": 4.529, "c": 63.448}, "sites": [["Ca", "3a", 0, 0, 0], ["Pb", "6c", 0, 0, 0.444], ["I", "6c", 0, 0, 0.0808], ["I", "6c", 0, 0, 0.1927], ["I", "6c", 0, 0, 0.3059]], "relaxed_in": "r²SCAN+rVV10", "starting_structure": "a calculated one, made by putting other elements into a structure from the Materials Project or the Crystallography Open Database and relaxing it with the learned potential PET-OMat"}, "values": {"refractive_index_at_long_wavelengths": 2.39, "electronic_permittivity": 5.69, "refractive_index_at_589_nm": 2.69, "refractive_index_at_589_nm_by_polarisation": {"across c": 2.75, "along c": 2.56}, "birefringence_at_long_wavelengths": 0.064, "birefringence_at_589_nm": 0.19, "abbe_number": null, "onset_of_direct_absorption_at_1_per_μm_eV": 2.22, "onset_above_band_gap_eV": 0.04, "onset_of_direct_absorption_at_10_per_μm_eV": 2.76, "direct_absorption_at_589_nm_per_μm": 0, "efficiency_of_an_ideal_solar_cell_0.5_μm_thick_by_direct_absorption_percent": 17.5}, "ground_state": {"method": "r²SCAN+rVV10", "program": "dft", "energy_above_hull_meV_per_atom": 2, "magnetic_order": "none"}, "notes_on_the_results": {"notes": ["Every transition is moved up by 0.31 eV, which without the coupling would make the least direct gap 3.09 eV, as in HSE06. The coupling narrows r²SCAN's least direct gap by 0.91 eV, to 1.87 eV, which the shift makes 2.18 eV. It narrows r²SCAN's band gap by 0.91 eV, and the same change turns the 3.09 eV in HSE06 into 2.18 eV.", "Some polarisation reaches 1 per μm at 2.19 eV, and at 2.54 eV all of them do, a spread of 0.35 eV. By axis, it is first reached at 2.19 eV across c and 2.54 eV along c.", "Up to 9 eV, the mean ε₂, smoothed by 0.1 eV, has peaks of 7.2 at 3.7 eV and 8.7 at 5.3 eV.", "The mean index rises by 0.3179 from 656 to 486 nm, for an Abbe number of 5.3, which doesn't count, since the crystal absorbs at or near those wavelengths.", "Sunlight (AM1.5G) offers 10.9 mA/cm² above the band gap of 2.18 eV, of which a film 500 nm thick on a mirror, with no reflection at its front, absorbs 10.1. With only the radiative loss of a perfect absorber with that gap, a film's efficiency would be 17.5%.", "Without the coupling, by the same functional and shift, absorption would reach 1 per μm at 3.37 eV, which is 0.28 eV above its band gap of 3.09 eV; the spread between polarisations would be 0.31 eV; the index at 589 nm would be 2.46; the Abbe number would be 10.9; a film's efficiency would be 2.2%."]}, "run_times": {"this_property": ["r²SCAN single point, 2 runs (9 atoms): 9 s (25 k-points) and 16 s (128 k-points) on 4 vCPUs (Intel Xeon).", "r²SCAN single point with band energies, 3 runs (9 atoms, 25 k-points): from 10 s (bands at 6 k-points) to 19 s (bands at 39 k-points) on 4 vCPUs (Intel Xeon), summing to 40 s.", "HSE06 single point with band energies (9 atoms, 25 k-points, bands at 2 k-points): 29 s on 16 vCPUs (Intel Xeon).", "r²SCAN+SOC single point with band energies (9 atoms, 25 k-points, with a search for the band edges over many further k-points): 14 s on 16 vCPUs (Intel Xeon).", "r²SCAN+SOC single point with independent-particle optics (9 atoms, 49 k-points, 3,136-point k-mesh for the optics, 276 bands): 18 min on 16 vCPUs (Intel Xeon).", "r²SCAN single point with independent-particle optics (9 atoms, 49 k-points, 3,136-point k-mesh for the optics, 138 bands): 41 s on 16 vCPUs (AMD EPYC).", "r²SCAN single point with independent-particle optics (9 atoms, 49 k-points, 138 bands, k·p interpolation between the k-points): 1.8 min on 4 vCPUs (Intel Xeon).", "Together these used 5.2 vCPU-hours."]}}